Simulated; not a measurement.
{"formula": "Ba5Si3", "space_group": "P4/ncc", "property": "magnetic ground state among collinear orders", "method": {"name": "r²SCAN", "program": "dft", "known_error": "On metals with no moment on V to Ni or in an f shell in our tests, it told rightly whether a magnet has a net moment or is an antiferromagnet in 4 of 7, gave moments to 7 of 18 that have no magnetic order, and made weak magnets' moments several times too large. Its competing phases and elements may have used one too. Put on one zero, their energies agreed within 0.13 meV per atom in nine of ten, but about one magnetic run in fifty ended in another state."}, "notes": ["The polarisation is averaged over about 0.1 eV.", "This is the lowest state found from ten collinear starts."], "caution": "Some of these results are doubtful; see the notes after them.", "values": {"magnetic_order": "ferromagnetic", "kind_of_order_is_decided_in_this_method": false, "net_moment_μB_per_formula_unit": 0.18, "magnetisation_T": 0.007, "spin_polarisation_at_fermi_level_percent": 52}, "structure": {"origin_choice": 2, "cell": {"a": 8.51, "c": 16.574}, "sites": [["Ba", "4c", 0.25, 0.25, 0.2166], ["Ba", "16g", 0.0515, 0.5813, 0.1096], ["Si", "4c", 0.25, 0.25, 0.0099], ["Si", "8f", 0.1486, 0.8514, 0.25]], "relaxed_in": "r²SCAN", "starting_structure": "a measured one from the Crystallography Open Database"}, "ground_state": {"method": "r²SCAN", "program": "dft", "energy_above_hull_meV_per_atom": 13}, "notes_on_the_results": {"notes": ["Its moments are too faint for the states to be ranked, so the kind of order isn't decided.", "Learned potentials relaxed some other structures of this formula and put them higher, and DFT didn't calculate them, so one may still be lower.", "The moment lies between the atoms. DFT often gives a metal weak moments that the real one lacks, so this one's may not be real."]}}